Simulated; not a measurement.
{"formula": "NiAuSb", "space_group": "F-43m", "property": "band gap", "method": {"name": "HSE06, without phonons or spin–orbit coupling", "program": "dft", "known_error": "In our tests HSE06 closed several narrow gaps, of up to 0.3 eV, and an optical one of 0.75 eV. A zero can also be false where the real crystal has a lower symmetry."}, "structure": {"cell": {"a": 6.033}, "sites": [["Ni", "4a", 0, 0, 0], ["Au", "4c", 0.25, 0.25, 0.25], ["Sb", "4d", 0.75, 0.75, 0.75]], "relaxed_in": "r²SCAN", "starting_structure": "a calculated one from the Open Quantum Materials Database"}, "values": {"band_gap_eV": 0.0, "band_gap_with_spin_orbit_eV": null}, "ground_state": {"method": "r²SCAN", "program": "dft", "energy_above_hull_meV_per_atom": 100, "band_gap_eV": 0.0, "band_gap_with_spin_orbit_eV": 0.0, "magnetic_order": "none"}, "notes_on_the_results": {"notes": ["HSE06 with spin–orbit coupling wasn't run, since so plain a metal would have no gap with it either."]}, "run_times": {"this_property": ["HSE06 single point with band energies (3 atoms, 7×7×7 k-mesh, bands at 6 k-points): 15 s on 16 vCPUs (AMD EPYC)."]}}